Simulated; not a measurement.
{"formula": "Tl3Fe2Cl9", "space_group": "P-3m1", "property": "refractive index and optical absorption", "method": {"name": "r²SCAN+U+rVV10 by independent particles, moved to HSE06's gap, without excitons, local fields, phonons or spin–orbit coupling", "program": "dft", "known_error": "We have no test on magnets, and in our tests on 54 other crystals with direct gaps over 1.2 eV, it missed the refractive index measured below the gap by 3% on average."}, "notes": ["In a magnet one shift for all transitions is crude, and those within an ion's own shell, which colour many such crystals, are missing. If p, d or f levels of Tl form a band edge, spin–orbit coupling mixes them, which can brighten a weak or forbidden transition, though not one that parity forbids.", "The onsets share the error of HSE06's gap. In our tests on 44 magnetic insulators of 3d metals, HSE06 missed the measured gap, mostly an edge of absorption, by 0.7 eV on average, and was usually too wide.", "The remaining notes are on the crystal's structure and ground state.", "In our tests on five chlorides and bromides, the gap in r²SCAN with a U was up to 1.5 eV too narrow.", "r²SCAN+U+rVV10 can choose the wrong magnetic order, or give one to a crystal that really has none."], "caution": "The crystal's structure or ground state is in some doubt; see the notes after the results.", "structure": {"cell": {"a": 6.851, "c": 8.466}, "sites": [["Tl", "1a", 0, 0, 0], ["Tl", "2d", "1/3", "2/3", 0.3464], ["Fe", "2d", "1/3", "2/3", 0.8159], ["Cl", "3e", 0.5, 0, 0], ["Cl", "6i", 0.1693, 0.8307, 0.6752]], "relaxed_in": "r²SCAN+U+rVV10 (U = 2.5 eV on Fe)", "starting_structure": "a calculated one from the Alexandria database"}, "values": {"refractive_index_at_long_wavelengths": 2.15, "electronic_permittivity": 4.64, "refractive_index_at_589_nm": 2.3, "refractive_index_at_589_nm_by_polarisation": {"across c": 2.31, "along c": 2.28}, "birefringence_at_long_wavelengths": 0.016, "birefringence_at_589_nm": 0.029, "abbe_number": 8.2, "onset_of_direct_absorption_at_1_per_μm_eV": 2.94, "onset_above_band_gap_eV": 0.2, "onset_of_direct_absorption_at_10_per_μm_eV": 3.03, "direct_absorption_at_589_nm_per_μm": 0, "efficiency_of_an_ideal_solar_cell_0.5_μm_thick_by_direct_absorption_percent": 5.1}, "ground_state": {"method": "r²SCAN+U+rVV10", "program": "dft", "energy_above_hull_meV_per_atom": 0, "magnetic_order": "antiferromagnetic"}, "notes_on_the_results": {"notes": ["Every transition is moved up by 0.66 eV, which makes the least direct gap 2.81 eV, as in HSE06. The band gap in HSE06 is 2.74 eV, and without phonons nothing is absorbed between the two.", "The transition across r²SCAN+U+rVV10's least direct gap, at L, is forbidden or nearly so: its Kane energy 2|p|²/m is under 0.01 eV. The first transition at that point whose mean Kane energy is 1 eV or more lies 2.50 eV higher.", "The polarisations' onsets lie close together: their spread, from where one reaches 1 per μm to where all do, is 0.04 eV.", "Up to 10 eV, the mean ε₂, smoothed by 0.1 eV, has peaks of 5.4 at 3.6 eV and 6.2 at 7.3 eV.", "Sunlight (AM1.5G) offers 3.6 mA/cm² above the band gap of 2.74 eV, of which a film 500 nm thick on a mirror, with no reflection at its front, absorbs 2.3 by direct transitions. With only the radiative loss of a perfect absorber with that gap, a film's efficiency would be 5.1%.", "The remaining notes are on the crystal's structure and ground state.", "The crystal's strongest bonds, judged by their lengths, formed layers before its relaxation, and now form a three-dimensional network."]}, "run_times": {"this_property": ["HSE06 single point with band energies (14 atoms, 18 k-points, bands at 2 k-points, spin-polarised): 32 s on 16 vCPUs (AMD EPYC).", "r²SCAN+U+rVV10 single point with independent-particle optics (14 atoms, 144 k-points, 141 bands, k·p interpolation between the k-points, spin-polarised): 39 s on 16 vCPUs (AMD EPYC).", "r²SCAN+U+rVV10 single point with independent-particle optics (14 atoms, 144 k-points, 1 k-point for the optics, 35 empty bands, spin-polarised): 59 s on 16 vCPUs (Intel Xeon).", "Together these used 35 vCPU-minutes."]}}